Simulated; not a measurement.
{"formula": "Ta6MoIr", "space_group": "I4/mmm", "property": "Bader charges", "method": {"name": "r²SCAN, with Bader's analysis of the density", "program": "our DFT code", "known_error": "In our tests on over 100 crystals, our DFT code's and VASP's mean charges of an element differed by 0.01 e in the median, and by about 0.3 e at most, in perchlorates, where our DFT code's match a calculation with all the electrons."}, "notes": ["Sites are numbered by element in the order of the structure's list, and are given only where an element's atoms differ by 0.05 e or more.", "A Bader charge is not an oxidation state: in a salt it's usually smaller, and in an alloy it also counts how the atoms share the space.", "Our own script averages the atoms' charges, and gives any maximum of the density on a bond between two like atoms of a non-metal or metalloid to those atoms.", "Electrons between the atoms, as in an electride, count as an atom's unless the density has a maximum there.", "The values leave out spin–orbit coupling."], "values": {"mean_charges_e": {"Ta": 0.39, "Mo": -0.38, "Ir": -1.94}, "charges_of_unlike_sites_e": {"Ta1": 0.07, "Ta2": 0.54}, "mean_basin_volumes_Å3": {"Ta": 16.3, "Mo": 17.2, "Ir": 22.0}}, "structure": {"cell": {"a": 4.549, "c": 13.212}, "sites": [["Ta", "4e", 0, 0, 0.2485], ["Ta", "8g", 0, 0.5, 0.1213], ["Mo", "2a", 0, 0, 0], ["Ir", "2b", 0, 0, 0.5]], "relaxed_in": "r²SCAN", "starting_structure": "a calculated one from the Alexandria database"}, "ground_state": {"method": "r²SCAN", "program": "our DFT code", "energy_above_hull_meV_per_atom": 17, "magnetic_order": "none"}, "run_times": {"this_property": ["Our DFT code, r²SCAN single point with Bader charges (8 atoms, 800 k-points): 54 s on 4 vCPUs (AMD EPYC)."]}}